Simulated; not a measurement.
{"formula": "BaNi2Si2", "space_group": "I4/mmm", "property": "optical response and colour of a metal", "method": {"name": "r²SCAN", "program": "dft", "known_error": "In our tests on 21 metals, its reflectance near 633 nm missed the measured one by 4 percentage points in the median, but by 19 to 28 in copper, TiN and AuAl₂, and in an earlier test by 38 in VN."}, "notes": ["The spectrum is that of independent particles, without local fields or spin–orbit coupling. The free electrons' damping isn't calculated, but taken as 0.1 eV. The transitions between bands are smeared by 0.1 eV, and their lifetimes, which would smooth peaks and dips, are left out.", "A reflectance is a flat surface's at normal incidence, and the colour is that of its mirror reflection in daylight. They and ε are means over polarisations. The film is free-standing and has that mean ε, and the sunlight is AM1.5G. The sphere is far smaller than the wavelength, and a value for a range is a mean over photon energy.", "The lowest plasmon is taken as the first energy at which ε₁ rises through zero with an ε₂ under 2, or under 5 if that zero is sharp. The strongest peak of energy loss can lie far higher. Over 8 eV ε₁ often grazes zero, so the plasmon can be many eV wide, and another zero could have counted. Its energy hasn't been tested against measurement."], "values": {"unscreened_plasma_energy_of_free_electrons_eV": 4.87, "least_unscreened_plasma_energy_over_polarisations_eV": 3.49, "polarisation_of_plasmon_and_onset": "across c", "lowest_plasmon_eV": 12.15, "interband_onset_eV": null, "reflectance_percent": {"450 nm": 35, "550 nm": 43, "633 nm": 61, "650 nm": 63}, "permittivity_at_633_nm": {"ε1": -6.9, "ε2": 8.8}, "interband_ε2": {"0.5 eV": 15, "0.75 eV": 18, "1 eV": 16, "1.25 eV": 22, "1.5 eV": 21, "2 eV": 7.9, "3 eV": 6.9, "5 eV": 8.0}, "plasmonic_quality_−ε1/ε2_at_633_nm": 0.79, "colour_CIELAB": {"L*": 74, "a*": 9, "b*": 13, "C*": 16}, "sunlight_absorbed_by_an_opaque_piece_percent": 44, "daylight_through_a_10_nm_film_percent": 49, "width_of_hyperbolic_range_eV": 0.0, "absorption_of_a_small_sphere_in_water_um2_per_um3": {"400 to 700 nm": 29, "700 to 1350 nm": 6.8}, "mean_interband_ε2_from_800_to_2500_nm": 19}, "structure": {"cell": {"a": 4.075, "c": 11.721}, "sites": [["Ba", "2a", 0, 0, 0], ["Ni", "4d", 0, 0.5, 0.25], ["Si", "4e", 0, 0, 0.3328]], "relaxed_in": "r²SCAN", "starting_structure": "a calculated one from the Alexandria database"}, "ground_state": {"method": "r²SCAN", "program": "dft", "energy_above_hull_meV_per_atom": 77, "magnetic_order": "none"}, "notes_on_the_results": {"notes": ["The free electrons' plasma energy is 4.87 eV (5.4 across c and 3.5 along c). The plasmon is given for light polarised across c, where the crystal conducts best. That polarisation's ε₁ first rises through zero at 2.75 eV, but with an ε₂ of 7.0 that is too damped to count as a plasmon. The lowest zero that is sharp, or has little loss, is the plasmon at 12.15 eV. By axis, the lowest plasmons are: none under 8 eV (a zero at 2.75 eV is too damped) across c and 2.27 eV (a zero at 1.27 eV is too damped) along c.", "Up to 8 eV, the mean ε₂ of the transitions between bands has local peaks of 26 at 1.4 eV, 8.8 at 4.9 eV and 6.5 at 7.4 eV. For light polarised across c, the ε₂ of the transitions between bands is already over 1 at 0.3 eV, the lowest energy that is looked at, so no onset is given. A clear window, in which it stays under 1 just above the plasmon, is looked for only where the plasmon lies under 5 eV.", "At 633 nm, depending on the polarisation, it reflects 62% across c and 59% along c, a contrast of 3 points.", "The absorption of a small sphere of it in water has no strong, clear peak between 0.5 and 5 eV, but rises to 60 μm² per μm³ by 5 eV. The sphere's plasmon needs ε₁ near −3.5 and a small ε₂.", "From 2.27 eV to 2.74 eV, ε₁ is negative for one polarisation and positive for another, and that is the widest of several such stretches. But to count as hyperbolic it has to be larger in size than ε₂ in both, and no such range is 0.05 eV wide. Within that stretch it comes nearest at 2.36 eV, where ε is −2.4 + 7.7i across c and 1.6 + 5.4i along c.", "The remaining notes are on the crystal's structure and ground state.", "The crystal lies 77 meV per atom above another structure of this formula, a measured one (COD 7221340) in space group Cmcm."]}, "run_times": {"this_property": ["r²SCAN single point with independent-particle optics (5 atoms, 800 k-points, 400-point k-mesh for the optics, 73 bands, k·p interpolation between the k-points): 46 s on 4 vCPUs (Intel Xeon)."]}}